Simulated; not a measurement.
{"formula": "Sr2Ca6Pt", "space_group": "Fm-3m", "property": "plasma frequency and Fermi velocity", "method": {"name": "r²SCAN", "program": "The DFT code and BoltzTraP2 26.3.1", "known_error": "In our tests on 28 metals, its plasma frequencies missed the measured ones by 13% in the median and were mostly too high, most of all in the magnets Fe and FeSn, at 1.7 and 2.6 times the measured."}, "notes": ["BoltzTraP2 interpolated the bands from 364 irreducible k-points. The sums over the Fermi surface are at 300 K, without spin–orbit coupling. The plasma frequency is Drude's, unscreened. All electrons are taken to have one mean free path λ, which isn't calculated. Correlations that make electrons heavier are left out.", "These are the figures of the magnetic order that is given, and can change much with that order."], "caution": "The crystal's structure or ground state is in some doubt; see the notes after the results.", "structure": {"cell": {"a": 11.456}, "sites": [["Sr", "8c", 0.25, 0.25, 0.25], ["Ca", "24e", 0.2465, 0, 0], ["Pt", "4a", 0, 0, 0]], "relaxed_in": "r²SCAN", "starting_structure": "a calculated one from the Alexandria database"}, "values": {"plasma_frequency_eV": 2.9, "rms_fermi_velocity_1e5_m_per_s": 4.88, "resistivity_times_mean_free_path_1e-16_ohm_m2": 29.8, "spin_polarisation_of_current_percent": 5}, "ground_state": {"method": "r²SCAN", "program": "dft", "energy_above_hull_meV_per_atom": 11, "magnetic_order": "ferromagnetic"}, "notes_on_the_results": {"notes": ["The mean plasma frequency is 2.10 eV for the majority spin and 2.00 eV for the minority spin, which add in squares. In these sums the two spins have 0.26 and 0.30 states per eV and atom, with root-mean-square velocities of 5.15 and 4.63 × 10⁵ m/s. With one relaxation time, the current's spin polarisation is 5%, in favour of the majority spin.", "The remaining notes are on the crystal's structure and ground state.", "DFT often gives a metal weak moments that the real one lacks, so this one's may not be real."]}, "run_times": {"this_property": ["r²SCAN single point with band energies, 9 runs (9 atoms, 6×6×6 k-mesh, spin-polarised): from 16 s (bands at 16 k-points) to 42 s (bands at 320 k-points) on 16 vCPUs (AMD EPYC), summing to 4.5 min.", "BoltzTraP2, band interpolation and Boltzmann transport, 5 runs (9 atoms, 13 bands): from 4 s (16 irreducible k-points) to 8 s (364 irreducible k-points) on 4 vCPUs (AMD EPYC), summing to 26 s.", "Together these used 74 vCPU-minutes."]}}